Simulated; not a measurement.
{"formula": "Rb4Sn3Cl10", "space_group": "I4/mmm", "property": "refractive index and optical absorption", "method": {"name": "r²SCAN+rVV10 by independent particles, moved to HSE06's gap, without excitons, local fields, phonons or spin–orbit coupling", "program": "dft", "known_error": "In our tests on 54 crystals with direct gaps over 1.2 eV, it missed the refractive index measured below the gap by 3% on average, while Abbe numbers were about a quarter too high, and absorption near the edge was often only half the measured."}, "notes": ["The onsets share the error of HSE06's gap. In our tests on 31 oxides and halides of Zn, Cd, Ga, In, Ge, Sn or Sb, HSE06's gap was nearly always narrower than the measured one, by 0.55 eV on average.", "If this is a halide perovskite, its gap with the coupling is far too narrow: in our tests by 0.5 eV with germanium, and in static cubic cells by 1.1 to 2.1 with tin and 1.5 with lead.", "Coordinates of k are in the reciprocal axes of the conventional cell.", "The remaining notes are on the crystal's structure and ground state.", "The gap of a halide in r²SCAN+rVV10 is typically 25 to 35% too narrow, by our tests.", "With spin–orbit coupling a gap in r²SCAN+rVV10 is usually too narrow, so it needn't be nearer the real one than the gap without."], "caution": "Some of these results are doubtful; see the notes after them.", "structure": {"cell": {"a": 5.5, "c": 38.142}, "sites": [["Rb", "4e", 0, 0, 0.3006], ["Rb", "4e", 0, 0, 0.4318], ["Sn", "2a", 0, 0, 0], ["Sn", "4e", 0, 0, 0.1463], ["Cl", "4c", 0, 0.5, 0], ["Cl", "4e", 0, 0, 0.072], ["Cl", "4e", 0, 0, 0.2171], ["Cl", "8g", 0, 0.5, 0.1434]], "relaxed_in": "r²SCAN+rVV10", "starting_structure": "a calculated one from the Alexandria database"}, "values": {"refractive_index_at_long_wavelengths": 2.08, "electronic_permittivity": 4.34, "refractive_index_at_589_nm": 2.33, "refractive_index_at_589_nm_by_polarisation": {"across c": 2.36, "along c": 2.25}, "birefringence_at_long_wavelengths": 0.166, "birefringence_at_589_nm": 0.116, "abbe_number": null, "onset_of_direct_absorption_at_1_per_μm_eV": 1.49, "onset_above_band_gap_eV": 0.0, "onset_of_direct_absorption_at_10_per_μm_eV": 2.26, "direct_absorption_at_589_nm_per_μm": 5.2, "efficiency_of_an_ideal_solar_cell_0.5_μm_thick_by_direct_absorption_percent": 31.9}, "ground_state": {"method": "r²SCAN+rVV10", "program": "dft", "energy_above_hull_meV_per_atom": 69, "magnetic_order": "none"}, "notes_on_the_results": {"notes": ["Every transition is moved up by 0.35 eV, which makes the least direct gap 1.49 eV, as in HSE06. That is also its band gap.", "The transition across r²SCAN+rVV10's least direct gap, at the zone-boundary point k = (0.5, 0.5, 0), is allowed: its Kane energy 2|p|²/m is 6.68 eV, as a mean over polarisations (10 across c and 0.00 along c). That is summed over the 2 transitions within about 0.03 eV of the lowest.", "Some polarisation reaches 1 per μm at 1.49 eV, and at 2.04 eV all of them do, a spread of 0.55 eV. By axis, it is first reached at 1.49 eV across c and 2.04 eV along c.", "Up to 8 eV, the mean ε₂, smoothed by 0.1 eV, has peaks of 3.2 at 3.2 eV, 3.2 at 3.8 eV and 2.8 at 6.8 eV.", "Light of 589 nm lies above the direct gap, so the index there is the real part of a complex one, which we haven't tested and which can change fast with the wavelength. The mean index rises by 0.0244 from 656 to 486 nm, for an Abbe number of 54.5, which doesn't count, since the crystal absorbs at or near those wavelengths.", "Sunlight (AM1.5G) offers 29.3 mA/cm² above the band gap of 1.49 eV, of which a film 500 nm thick on a mirror, with no reflection at its front, absorbs 29.0. With only the radiative loss of a perfect absorber with that gap, a film's efficiency would be 31.9%.", "Spin–orbit coupling, which is left out, narrows the least direct gap by 0.24 eV, and may move the onsets by as much. The absorption at 589 nm could then be much stronger."]}, "run_times": {"this_property": ["HSE06 single point with band energies (17 atoms, 25 k-points, bands at 2 k-points): 24 s on 16 vCPUs (Intel Xeon).", "r²SCAN+rVV10 single point with independent-particle optics (17 atoms, 25 k-points, 173 bands, k·p interpolation between the k-points): 24 s on 4 vCPUs (AMD EPYC).", "r²SCAN+rVV10 single point with independent-particle optics (17 atoms, 25 k-points, 1 k-point for the optics, 29 empty bands): 17 s on 4 vCPUs (AMD EPYC).", "Together these used 9.1 vCPU-minutes."]}}